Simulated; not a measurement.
{"formula": "C5H9NO4", "space_group": "Ibam", "property": "band gap", "method": {"name": "HSE06, without phonons or spin–orbit coupling, but for the values that name the coupling", "program": "dft", "known_error": "In our tests on crystals of molecules or rare-gas atoms, HSE06's gap was 2 to 4.6 eV narrower than our G₀W₀'s and 3.8 narrower than one measured band gap, though 0.3 above one edge of absorption."}, "notes": ["Coordinates of k are in the reciprocal axes of the conventional cell."], "values": {"band_gap_eV": 5.18, "gap_type": "direct", "valence_top_at": "zone-boundary point k = (0, 1, 0)", "conduction_bottom_at": "zone-boundary point k = (0, 1, 0)", "least_direct_gap_eV": 5.18, "band_gap_with_spin_orbit_eV": 5.18}, "structure": {"cell": {"a": 10.66, "b": 18.572, "c": 6.723}, "sites": [["C", "8j", 0.1783, 0.1889, 0], ["C", "8j", 0.1898, 0.3222, 0], ["C", "8j", 0.2409, 0.6223, 0], ["C", "8j", 0.2425, 0.8915, 0], ["C", "8j", 0.2476, 0.2584, 0], ["H", "8j", 0.0881, 0.3262, 0], ["H", "8j", 0.1505, 0.7561, 0], ["H", "8j", 0.2559, 0.5175, 0], ["H", "16k", 0.057, 0.4683, 0.1628], ["H", "16k", 0.0549, 0.033, 0.3374], ["H", "16k", 0.1155, 0.1847, 0.1288], ["O", "8j", 0.1265, 0.6217, 0], ["O", "8j", 0.125, 0.8951, 0], ["O", "8j", 0.1871, 0.4478, 0], ["O", "8j", 0.1893, 0.0635, 0], ["N", "4a", 0, 0, 0.25], ["N", "4b", 0.5, 0, 0.25]], "relaxed_in": "r²SCAN+rVV10", "starting_structure": "a measured one from the Crystallography Open Database"}, "ground_state": {"method": "r²SCAN+rVV10", "program": "dft", "energy_above_hull_meV_per_atom": 127, "band_gap_eV": 4.22, "magnetic_order": "none"}, "notes_on_the_results": {"notes": ["Spin–orbit coupling doesn't change the gap in r²SCAN on this structure, and so is taken not to change HSE06's.", "The remaining notes are on the crystal's structure and ground state.", "Its volume ends 7% smaller and its cell's c ends 8% shorter than in the measured structure from which it began. The calculation leaves out thermal and zero-point expansion."]}, "run_times": {"this_property": ["HSE06 single point with band energies (76 atoms, 9 k-points, bands at 7 k-points): 23 s on 16 vCPUs (AMD EPYC).", "r²SCAN single point (76 atoms, 16 k-points): 20 s on 4 vCPUs (Intel Xeon Platinum 8375C).", "r²SCAN single point (76 atoms, 72 k-points): 3 s on one H100 GPU.", "r²SCAN single point with band energies, 2 runs (76 atoms, 16 k-points): 3 s (bands at 18 k-points) and 3 s (bands at 32 k-points) on one H100 GPU.", "r²SCAN+SOC single point with band energies (76 atoms, 16 k-points, with a search for the band edges over many further k-points): 41 s on 16 vCPUs (Intel Xeon).", "Together these used 18 vCPU-minutes and 9 s of an H100.", "Of these, the runs added for a study of the band edges with spin–orbit coupling (methods run: r²SCAN, r²SCAN+SOC) used 12 vCPU-minutes and 9 s of an H100.", "A calculation may also rest on runs that weren't added for it."]}}